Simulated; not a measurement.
{"title": "First ligand exchange, on β-Si₃N₄(0001) with 6.0 NH₂ and 6.0 NH per nm²: Pd(hfac)₂ binds at N–H and loses hfac as Hhfac", "sort": "first ligand exchange", "process": "Steps of this sort occur in a precursor's half-cycle of atomic layer deposition. These molecules and this surface are one of many combinations that were calculated for comparison, and need not be a working process.", "equation": "N–H* + Pd(hfac)₂ → N–Pd(hfac)* + Hhfac", "notation": "A star marks what is bound to the surface. hfac is hexafluoroacetylacetonato.", "surface": "β-Si₃N₄(0001) with 6.0 NH₂ and 6.0 NH per nm²", "molecules": ["Pd(hfac)₂, bis(hexafluoroacetylacetonato)palladium", "Hhfac, hexafluoroacetylacetone (enol)"], "series": [{"series": "on several surfaces: Pd(hfac)₂ binds at X–H and loses hfac as Hhfac", "what_changes": "the surface", "here": "β-Si₃N₄(0001) with 6.0 NH₂ and 6.0 NH per nm²"}, {"series": "on β-Si₃N₄(0001) with 6.0 NH₂ and 6.0 NH per nm²: M(hfac)₂ binds at N–H and loses hfac as Hhfac", "what_changes": "the central atom M", "here": "Pd"}, {"series": "on β-Si₃N₄(0001) with 6.0 NH₂ and 6.0 NH per nm²: PdL₂ binds at N–H and loses L as HL", "what_changes": "the ligand L", "here": "hfac"}], "method": {"slab": "The slab was cut from the bulk crystal, with five atomic planes. Its lowest layers are held at the bulk's places, and their cut bonds are capped with H. Its top was annealed with the learned potential PET-MAD-S 1.6, and r²SCAN+rVV10 then chose among several forms. The cell has r²SCAN+rVV10's own lattice constants. The crystal's own narrow channels run straight through the slab, to its held back. For this record DFT relaxed all but the 60 held atoms of the slab's 159 (Si₄₅N₆₉H₄₅), in a periodic cell of 13.16 by 13.16 Å at 120° (1.50 nm²) that is 27.5 Å high. Any DFT that went into making the slab beforehand, as for its lattice constants, was done in our DFT code, another plane-wave PAW code.", "dft": "Plane-wave PAW DFT in VASP 6.6.1, with a cutoff of 500 eV, the Γ point alone, Gaussian smearing of 0.01 eV and a dipole correction. Each gas is one molecule in a box, at the same cutoff. The PAW datasets are VASP's C_GW_new, F_GW_new, H_GW, N_GW_new, O_GW_new, Pd_sv_GW and Si, whose projectors are applied in real space on slabs. Structures were converged on r²SCAN+rVV10's own forces, to 0.03 eV/Å unless a doubt says otherwise, by our optimiser, in which a learned potential only chooses the next point. Each energy is then a single point from a fresh start, with its total moment held at a whole number. Where a closed shell on a slab had orbitals that polarise easily, or a narrow gap, a start with opposed moments was tried too, and a triplet if that won, if the gap was narrow or, in r²SCAN+rVV10, if one atom had filled and empty levels close together. A molecule with a small gap was tried at other total moments. Other methods began from r²SCAN+rVV10's moments, and on a slab kept an open shell's total. The lowest state is given, and that search can miss a lower one. The values in HSE06-D3(BJ), rev-vdW-DF2 and RPBE are such single points on r²SCAN+rVV10's structures, and not those methods' own minima or saddles. RPBE has no dispersion term, so can put a state that dispersion binds, as it does a large adsorbed molecule, far too high. Short launches in RPBE start each run, seed its spins, and print the charges of r²SCAN+rVV10's orbitals, which they then hold still. Their energies and forces, of which VASP can warn, aren't used.", "search": "Paths were searched with the potential PET-MAD (PET-MAD-S 1.6, learned from r²SCAN without spin), with D3(BJ) added. From 18 choices of reacting atoms it relaxed 271 poses with the bonds half made, tried to climb from 54 of them to saddles, and drove the bonds from 20 other starts, and found 12 paths, repeats included. The choices were of these sorts: at an NH₂ bonded to one Si, with that group's own hydrogen; at an NH bonded to two Si, with that group's own hydrogen; at an NH₂ bonded to one Si, with the proton of a neighbour, an NH bonded to two Si; at an NH bonded to two Si, with the proton of a neighbour, an NH₂ bonded to one Si; at an NH bonded to two Si, with that group's own hydrogen, from a start that also touches an NH₂ bonded to one Si; at an NH₂ bonded to one Si, with that group's own hydrogen, from a start that also touches an NH bonded to two Si; at an NH₂ bonded to one Si, with that group's own hydrogen, from a start that also touches an NH₂ bonded to one Si. A second learned potential made 182 further searches for saddles and relaxed 200 poses of the adsorbed gas. The path that is given began as the second potential's proposal. 5 of the lowest paths were then tried in DFT. The record gives one that runs downhill from the gas if there is one, and otherwise the lowest, preferring those without side reactions. Each saddle has a negative curvature in DFT, and was followed down on both sides. A lower path, or another reaction altogether, may exist. Any barrier between the gas and the path's start wasn't searched for in DFT."}, "known_errors": ["This sort of step missed our check against measurements. Against 4 measured apparent activation energies, of silanes with silica's OH and of water with Al–CH₃, with zero-point terms added, r²SCAN+rVV10 was off by 0.27 eV on average (31% of their mean size), and too low in 2. On the same structures the error was 0.26 eV (30%) in HSE06-D3(BJ), 0.28 eV (33%) in rev-vdW-DF2, 0.48 eV (56%) in RPBE. Of 5 differences over 0.3 eV between those cases, r²SCAN+rVV10 had the right sign in 3, and was off by 0.45 eV (55%) on average. One reference was measured in supercritical CO₂, and one is our slope through two measured rates. No barrier of a metal precursor, or on a nitride, was checked. As a rough test of energies, one molecule's ligand exchanges in r²SCAN+rVV10 released this share of a whole cycle's measured heat, which includes the film's condensation: 72% for Al₂O₃. These checks, and any counts of repeated searches, are from calculations in our DFT code, another code. On our DFT code's structures for 81 cases, VASP's barriers and energies differed from that code's by a mean 0.016 eV in r²SCAN+rVV10 (1.4% of their mean size), by 0.009 eV or less in HSE06-D3(BJ) and RPBE (under 1%), and by 0.031 eV in rev-vdW-DF2 (3%). In the 38 quickest of 64 cases that were repeated whole, r²SCAN+rVV10's values differed by a median 0.013 eV (1%). But three of those searches ended with another path or site, and had values up to fourfold, or 1.5 eV, apart.", "In 97 random steps of this kind, searched with one potential, a second search with twice the tries found a path more than 0.1 eV lower, or one with no barrier, in 16, where barriers averaged 0.9 eV. Three slower ones hadn't ended, and neither search can find a mechanism that wasn't among its routes.", "In our DFT code, a finer k-mesh moved barriers and reaction energies by under 0.01 eV on average (under 1%), and by 0.17 eV at most.", "Energies are electronic ones, extrapolated to no smearing, with no zero-point, thermal or entropy terms and no spin–orbit coupling. They hold for this slab and coverage, and the slab's size wasn't varied for this case."], "doubts": ["Some of these results are doubtful; see the notes after them."], "reacting_bonds": {"site_and_mechanism": "at an NH₂ bonded to one Si, with that group's own hydrogen, from a start that also touches an NH bonded to two Si", "bonds_to_form": ["H156–O180", "Pd160–N153"], "bonds_to_break": ["N153–H156"], "pairs_that_the_search_drew_together": ["Pd160–N101"], "bonds_free_to_break_or_stay": ["Pd160–O180", "Pd160–O187"]}, "outcome": "One saddle was found on the path. The path's largest rise is from the adsorbed complex to the products apart.", "values": [{"quantity": "barrier, for a later part of the step", "definition": "The energy of the saddle less that of the adsorbed complex. The path itself starts 0.09 eV above the latter, and no barrier between those two was calculated.", "eV": null}, {"quantity": "saddle's energy from the gas, for a later part of the step", "definition": "The energy of the saddle less that of the reactants apart. It's negative where the saddle lies below the gas's level.", "eV": null}, {"quantity": "reverse barrier, for a part of the step", "definition": "The energy of the saddle less that of the path's end.", "eV": null}, {"quantity": "largest rise", "definition": "Each method's own largest rise from one state to a later one, between the reactants and the products, among the states that it calculated. In r²SCAN+rVV10 it's from the adsorbed complex to the products apart.", "eV": {"r²SCAN+rVV10": 1.52, "HSE06-D3(BJ)": 1.27, "rev-vdW-DF2": 1.4, "RPBE": 2.22}, "agreement": "The slab's 3 methods with dispersion span 0.25 eV, or 16% of r²SCAN+rVV10's value."}, {"quantity": "adsorption energy", "definition": "The energy of the adsorbed complex less that of the reactants apart. It's negative where the gas binds, before it reacts. Only places near the reacting sites were searched.", "eV": {"r²SCAN+rVV10": -1.17, "HSE06-D3(BJ)": -0.97, "rev-vdW-DF2": -0.92, "RPBE": 0.63}, "agreement": "The slab's 3 methods with dispersion agree on the sign, and span 0.25 eV, or 21% of r²SCAN+rVV10's value. RPBE, without dispersion, has the opposite sign to r²SCAN+rVV10."}, {"quantity": "reaction energy", "definition": "The energy of the products apart less that of the reactants apart. It's negative where the step releases energy. The surface after was relaxed from this path's end, and may not be in its lowest form.", "eV": {"r²SCAN+rVV10": 0.36, "HSE06-D3(BJ)": 0.17, "rev-vdW-DF2": 0.37, "RPBE": 1.08}, "agreement": "The slab's 3 methods with dispersion agree on the sign, and span 0.20 eV, or 56% of r²SCAN+rVV10's value. RPBE, without dispersion, has the same sign as r²SCAN+rVV10."}, {"quantity": "reaction energy to the lowest product found", "definition": "The same equation's energy, to the lowest product of a separate search over sites and conformers, which a learned potential proposed and DFT relaxed. No path to that product was calculated. This case's series take this value. Its route or site, before it relaxed: at an NH bonded to two Si, with the proton of a neighbour, an NH₂ bonded to one Si. In it N97 is bonded to Si70, Si86 and Pd160; H130 is bonded to N152; N152 is bonded to H130, H158, Si92 and Pd160; Pd160 is bonded to N97, O180, N152 and N144.", "eV": {"r²SCAN+rVV10": -0.56, "HSE06-D3(BJ)": -0.76, "rev-vdW-DF2": -0.53, "RPBE": 0.32}, "agreement": "The slab's 3 methods with dispersion agree on the sign, and span 0.23 eV, or 41% of r²SCAN+rVV10's value. RPBE, without dispersion, has the opposite sign to r²SCAN+rVV10."}, {"quantity": "reaction energy before anything leaves", "definition": "The energy of the path's end less that of the reactants apart.", "eV": {"r²SCAN+rVV10": -0.36, "HSE06-D3(BJ)": -0.35, "rev-vdW-DF2": -0.18, "RPBE": 1.59}, "agreement": "The slab's 3 methods with dispersion agree on the sign, and span 0.18 eV, or 50% of r²SCAN+rVV10's value. RPBE, without dispersion, has the opposite sign to r²SCAN+rVV10."}, {"quantity": "desorption energy of what leaves", "definition": "The energy of the products apart less that of the path's end. It includes the surface's relaxation afterwards, and no barrier to it was searched for.", "eV": {"r²SCAN+rVV10": 0.72, "HSE06-D3(BJ)": 0.52, "rev-vdW-DF2": 0.55, "RPBE": -0.51}, "agreement": "The slab's 3 methods with dispersion agree on the sign, and span 0.20 eV, or 28% of r²SCAN+rVV10's value. RPBE, without dispersion, has the opposite sign to r²SCAN+rVV10."}], "notes": ["No rate is given, since the barrier or the vibrations that were calculated don't support one.", "HSE06-D3(BJ)'s exact exchange is on VASP's coarser grid (PRECFOCK = Fast). "], "states": {"about": "All of these are r²SCAN+rVV10's, unless a key names another method. An atom's number is its place in the cell, and a bonded neighbour is any atom within about 1.3 times the sum of the covalent radii, which at a saddle can be a mere contact. Energies count from the surface before the step, with any arriving gas far away. An imaginary wavenumber is from DFT's curvature along a direction that the optimiser's model gave, so its size is roughly a lower limit. Stiff vibrations are the harmonic ones above 1300 cm⁻¹, of the atoms around the reacting bonds alone. A slab's gap and edges are those of the whole thin slab at its k-points, surface states and underside included, so they aren't the material's own. Where a molecule has no bound empty level, its LUMO is a state of its box. The dipole is the whole cell's, and is positive where its positive end is on top. Bader's charges are from VASP's smooth valence density, in basins that critic2 found, and in tests lay up to 0.23 e from those of our DFT code (about 6% of Si's, and 10% of H's). Bader's charges are left out where their basins were doubtful, and on a slab with covalent bonds between like atoms, where their signs can mislead. Hirshfeld's are on another scale, and are usually several times smaller. ", "in_order": [{"state": "the surface before the step", "is": "a minimum", "lengths_Å": {"N153–H156": 1.01}, "stiff_vibrations_per_cm": [1528, 3391, 3498, 3598], "bonded_neighbours_Å": {"N101": "H125 1.02, Si65 1.71, Si89 1.71", "N153": "H159 1.01, H156 1.01, Si93 1.73", "H156": "N153 1.01"}, "bader_charges_e": {"N101": -2.02, "N153": -1.67, "H156": 0.42}, "hirshfeld_charges_e": {"N101": -0.32, "H156": 0.1}, "gap_eV": {"r²SCAN+rVV10": 3.7, "HSE06-D3(BJ)": 4.14}, "band_edges_from_the_vacuum_eV": {"r²SCAN+rVV10": {"highest_filled": -4.24, "lowest_empty": -0.54}, "HSE06-D3(BJ)": {"highest_filled": -4.87, "lowest_empty": -0.73}}, "dipole_e_Å": 0.75}, {"state": "the arriving gas", "is": "a molecule of PdC₁₀H₂O₄F₁₂", "lengths_Å": {"Pd160–O180": 1.98, "Pd160–O187": 1.98}, "stiff_vibrations_per_cm": [1472, 1586], "bonded_neighbours_Å": {"Pd160": "O166 1.98, O187 1.98, O180 1.98, O173 1.98", "O180": "C179 1.26, Pd160 1.98", "O187": "C182 1.26, Pd160 1.98"}, "hirshfeld_charges_e": {"O180": -0.2, "O187": -0.2}, "homo_lumo_gap_eV": {"r²SCAN+rVV10": 2.76, "HSE06-D3(BJ)": 3.84}}, {"state": "the adsorbed complex", "is": "a minimum off the path, the lowest that was found with the gas whole, which may lie at another site", "energy_eV": -1.17, "lengths_Å": {"Pd160–O180": 1.99, "Pd160–O187": 1.99, "O187–H154": 2.27, "F175–H145": 2.35}, "stiff_vibrations_per_cm": [1464, 1527, 1582, 3409, 3486, 3584], "bonded_neighbours_Å": {"H145": "N144 1.01", "H154": "N151 1.01", "Pd160": "O173 1.98, O180 1.99, O187 1.99, O166 1.99", "F175": "C176 1.33", "O180": "C179 1.26, Pd160 1.99", "O187": "C182 1.27, Pd160 1.99"}, "bader_charges_e": {"H145": 0.45, "H154": 0.43, "Pd160": 1.01, "F175": -0.66, "O180": -1.07, "O187": -1.08, "sum over the atoms from the gas": -0.08}, "hirshfeld_charges_e": {"H145": 0.07, "H154": 0.06, "F175": -0.06, "O180": -0.19, "O187": -0.19}, "gap_eV": {"r²SCAN+rVV10": 0.56, "HSE06-D3(BJ)": 1.49}, "dipole_e_Å": 0.52}, {"state": "the path's start", "is": "a minimum", "energy_eV": -1.08, "lengths_Å": {"H156–O180": 3.17, "Pd160–N153": 1.98, "N153–H156": 1.02, "Pd160–N101": 2.17, "Pd160–O180": 3.84, "Pd160–O187": 2.75}}, {"state": "the saddle", "is": "a saddle", "lengths_Å": {"H156–O180": 0.99, "Pd160–N153": 1.94, "N153–H156": 2.47, "Pd160–N101": 2.16, "Pd160–O180": 4.22, "Pd160–O187": 3.06}, "angles_deg": {"N153–H156–O180": 121, "Pd160–O180–H156": 19, "H156–N153–Pd160": 96, "O180–Pd160–N153": 43, "O187–Pd160–N153": 75}, "stiff_vibrations_per_cm": [1361, 1448, 1678, 3103, 3289, 3374], "bonded_neighbours_Å": {"N101": "H125 1.04, Si89 1.79, Si65 1.79, Pd160 2.16", "N153": "H159 1.03, Si93 1.71, Pd160 1.94", "H156": "O180 0.99", "Pd160": "N153 1.94, N101 2.16, O173 2.05, O166 2.14", "O180": "H156 0.99, C179 1.31", "O187": "C182 1.23"}, "bader_charges_e": {"N101": -1.86, "N153": -1.5, "H156": 0.71, "Pd160": 0.82, "O180": -1.22, "O187": -1.15}, "hirshfeld_charges_e": {"N101": -0.28, "N153": -0.36, "H156": 0.14, "O180": -0.11, "O187": -0.19}, "gap_eV": {"r²SCAN+rVV10": 1.14, "HSE06-D3(BJ)": 2.11}, "dipole_e_Å": 0.08}, {"state": "the path's end", "is": "a minimum", "energy_eV": -0.36, "lengths_Å": {"H156–O180": 1.0, "Pd160–N153": 1.92, "N153–H156": 3.13, "Pd160–N101": 2.17, "Pd160–O180": 3.83, "Pd160–O187": 3.27}, "stiff_vibrations_per_cm": [1393, 1474, 1665, 3067, 3104, 3468], "bonded_neighbours_Å": {"N101": "H125 1.04, Si89 1.79, Si65 1.80, Pd160 2.17", "N153": "H159 1.02, Si93 1.70, Pd160 1.92", "H156": "O180 1.00", "Pd160": "N153 1.92, N101 2.17, O173 2.03, O166 2.11", "O180": "H156 1.00, C179 1.31", "O187": "C182 1.23"}, "hirshfeld_charges_e": {"N101": -0.28, "N153": -0.34, "H156": 0.12, "O180": -0.11, "O187": -0.18}, "gap_eV": {"r²SCAN+rVV10": 0.95, "HSE06-D3(BJ)": 1.92}, "dipole_e_Å": 0.24}, {"state": "the surface after the step", "is": "a minimum", "lengths_Å": {"Pd160–N153": 1.92, "Pd160–N101": 2.17}, "stiff_vibrations_per_cm": [3059, 3460], "bonded_neighbours_Å": {"N101": "H125 1.04, Si89 1.79, Si65 1.80, Pd160 2.17", "N153": "H159 1.02, Si93 1.70, Pd160 1.92", "Pd160": "N153 1.92, N101 2.17, O173 2.03, O166 2.12"}, "bader_charges_e": {"N101": -1.87, "N153": -1.52, "Pd160": 0.81}, "hirshfeld_charges_e": {"N101": -0.28, "N153": -0.34}, "gap_eV": {"HSE06-D3(BJ)": 2.36}, "band_edges_from_the_vacuum_eV": {"r²SCAN+rVV10": {"highest_filled": -4.9, "lowest_empty": -3.45}, "HSE06-D3(BJ)": {"highest_filled": -5.49, "lowest_empty": -3.13}}, "dipole_e_Å": 0.16}, {"state": "the leaving gas", "is": "a molecule of C₅H₂O₂F₆", "lengths_Å": {"H156–O180": 1.02}, "stiff_vibrations_per_cm": [1382, 1545, 1662, 2832], "bonded_neighbours_Å": {"H156": "O180 1.02", "O180": "H156 1.02, C179 1.31", "O187": "C182 1.24"}, "hirshfeld_charges_e": {"H156": 0.13, "O180": -0.14, "O187": -0.19}, "homo_lumo_gap_eV": {"r²SCAN+rVV10": 3.74, "HSE06-D3(BJ)": 4.65}}]}, "structures": {"about": "Positions in Å of the reacting groups and the atoms that hold them, with the vacuum along +z. The slab is periodic in its plane, so two bonded atoms may be printed a cell apart. The minima and saddles are r²SCAN+rVV10's.", "the path's start": "Si65 5.09 9.18 11.59; Si89 3.88 11.68 13.04; Si93 7.80 8.93 12.95; N101 4.56 10.01 13.10; H125 3.78 9.40 13.43; N153 6.97 8.90 14.52; H156 6.97 7.94 14.88; H159 7.60 9.42 15.17; Pd160 5.25 9.64 15.13; F161 2.26 11.65 19.07; C162 2.34 11.44 17.76; F163 2.37 12.65 17.15; F164 1.22 10.83 17.36; C165 3.56 10.61 17.34; O166 3.62 10.49 16.09; C167 4.40 10.09 18.33; C168 5.49 9.29 18.03; C169 6.30 8.65 19.16; F170 6.24 7.31 19.07; F171 7.59 9.01 19.08; F172 5.85 9.00 20.37; O173 5.94 8.97 16.90; H174 4.17 10.30 19.36; F175 10.96 9.43 17.78; C176 10.68 10.72 17.51; F177 11.53 11.11 16.52; F178 11.00 11.44 18.60; C179 9.23 10.89 17.02; O180 8.94 10.13 16.07; C181 8.46 11.88 17.64; C182 7.18 12.25 17.19; C183 6.53 13.46 17.90; F184 6.80 14.59 17.20; F185 6.96 13.66 19.15; F186 5.19 13.34 17.95; O187 6.54 11.81 16.23; H188 8.88 12.40 18.49", "the saddle": "Si65 5.10 9.17 11.58; Si89 3.88 11.64 13.05; Si93 7.77 8.98 13.02; N101 4.52 9.97 13.09; H125 3.73 9.36 13.37; N153 6.97 9.23 14.51; H156 8.01 9.97 16.63; H159 7.21 10.21 14.69; Pd160 5.13 9.47 15.10; F161 2.21 11.37 19.24; C162 2.28 11.25 17.91; F163 2.40 12.48 17.39; F164 1.10 10.76 17.49; C165 3.43 10.36 17.43; O166 3.48 10.28 16.17; C167 4.25 9.75 18.38; C168 5.36 8.98 18.02; C169 6.24 8.43 19.14; F170 6.65 7.18 18.88; F171 7.34 9.20 19.26; F172 5.63 8.41 20.34; O173 5.81 8.71 16.88; H174 4.04 9.90 19.42; F175 11.31 9.49 17.98; C176 10.99 10.73 17.61; F177 11.62 10.99 16.45; F178 11.45 11.58 18.53; C179 9.49 10.88 17.41; O180 8.98 9.84 16.80; C181 8.84 12.02 17.78; C182 7.47 12.19 17.44; C183 6.84 13.56 17.78; F184 7.52 14.55 17.15; F185 6.90 13.80 19.10; F186 5.57 13.63 17.40; O187 6.77 11.35 16.87; H188 9.39 12.80 18.29", "the path's end": "Si65 5.10 9.18 11.59; Si89 3.88 11.67 13.04; Si93 7.74 8.95 13.02; N101 4.56 10.01 13.10; H125 3.79 9.39 13.44; N153 6.76 8.72 14.39; H156 7.74 10.68 16.62; H159 7.28 8.37 15.19; Pd160 5.27 9.69 15.12; F161 2.04 11.34 19.14; C162 2.22 11.32 17.82; F163 2.25 12.59 17.38; F164 1.14 10.74 17.26; C165 3.50 10.58 17.38; O166 3.64 10.57 16.13; C167 4.33 10.04 18.36; C168 5.52 9.39 18.06; C169 6.42 8.95 19.21; F170 6.98 7.76 18.97; F171 7.42 9.85 19.37; F172 5.77 8.87 20.38; O173 6.04 9.16 16.93; H174 4.04 10.14 19.40; F175 11.03 9.70 17.77; C176 10.84 10.99 17.44; F177 11.45 11.21 16.27; F178 11.43 11.74 18.37; C179 9.36 11.31 17.33; O180 8.70 10.39 16.66; C181 8.83 12.46 17.82; C182 7.45 12.74 17.57; C183 6.93 14.12 18.01; F184 7.65 15.10 17.40; F185 7.08 14.28 19.34; F186 5.66 14.30 17.70; O187 6.67 11.98 17.00; H188 9.45 13.16 18.36"}, "notes_on_the_results": {"doubts": ["In the lowest product the remaining chelate has opened, and the metal is bonded to three N atoms.", "At the path's start Pd160–O180 and Pd160–O187 parted already. No saddle was located for that, and one may lie higher.", "In the saddle the molecule comes within 2.8 Å of its periodic image, so the values are those of a crowded layer.", "At the saddle none of the step's own bonds is clearly forming or breaking: each is either well beyond a bond's length or little changed by the unstable mode, in which H159 moves most. So it's either a very loose saddle or that of another motion on the way, such as a group's turning. Values that rest on it are this path's, and a better path may lie lower.", "This path's product lies 0.9 eV above the lowest that was found in r²SCAN+rVV10, so the rise to it is this path's alone, and the step's may be far lower."]}, "run_times": ["search for the step's paths with the learned potential PET-MAD and D3(BJ) (188 atoms): 15,637 s on 16 vCPUs (AMD EPYC).", "first guesses at the step's saddles with the learned potential PET-MAD and D3(BJ) (188 atoms): 1,170 s on 16 vCPUs (AMD EPYC).", "searches for saddles and their ends with a learned potential, and not DFT, 3 runs (188 atoms): 58 to 618 s each on one shared H100.", "turning groups about their bonds, with no energies: 7 s on 4 vCPUs (AMD EPYC).", "relaxations with a learned potential, and not DFT, 2 runs (173 to 188 atoms): 64 to 65 s each on one shared H100.", "checks of the proposed structures with the learned potential PET-MAD and D3(BJ), 2 runs (188 atoms): 119 to 3,122 s each on 8 vCPUs (AMD EPYC, Intel Xeon).", "r²SCAN+rVV10 relaxation in VASP, with the learned potential PET-MAD choosing the steps, 11 runs (159 to 188 atoms): 469 to 4,578 s each on 32 vCPUs (AMD EPYC, Intel Xeon).", "r²SCAN+rVV10 single point in VASP, after a rough start in RPBE, 14 runs (159 to 188 atoms): 339 to 4,035 s each on 32 vCPUs (AMD EPYC, Intel Xeon).", "r²SCAN+rVV10 relaxation of a molecule in VASP, with the learned potential PET-MAD choosing the steps, 6 runs (15 to 29 atoms): 290 to 4,992 s each on 8 vCPUs (AMD EPYC, Intel Xeon).", "r²SCAN+rVV10 single point of a molecule in VASP, after a rough start in RPBE, 3 runs (15 to 29 atoms): 358 to 1,504 s each on 8 vCPUs (AMD EPYC, Intel Xeon).", "r²SCAN+rVV10 search for saddles and their ends in VASP, with the learned potential PET-MAD choosing the steps, 3 runs (188 atoms): 34,182 to 87,123 s each on 32 vCPUs (AMD EPYC, Intel Xeon).", "search for the lowest product with the learned potential PET-MAD and D3(BJ) (188 atoms): 988 s on 16 vCPUs (AMD EPYC).", "rev-vdW-DF2 single point in VASP, after a rough start in RPBE, 6 runs (159 to 188 atoms): 268 to 3,101 s each on 16 vCPUs (AMD EPYC, Intel Xeon).", "RPBE single point in VASP, after a rough start in RPBE, 6 runs (159 to 188 atoms): 294 to 2,288 s each on 16 vCPUs (AMD EPYC, Intel Xeon).", "HSE06-D3(BJ) single point in VASP, after a rough start in RPBE, 6 runs (159 to 188 atoms): 507 to 1,366 s each on 32 vCPUs (AMD EPYC).", "rev-vdW-DF2 single point of a molecule in VASP, after a rough start in RPBE, 2 runs (15 to 29 atoms): 758 to 1,145 s each on 8 vCPUs (AMD EPYC, Intel Xeon).", "RPBE single point of a molecule in VASP, after a rough start in RPBE, 2 runs (15 to 29 atoms): 219 to 1,206 s each on 8 vCPUs (AMD EPYC, Intel Xeon).", "HSE06-D3(BJ) single point of a molecule in VASP, after a rough start in RPBE, 2 runs (15 to 29 atoms): 91 to 1,752 s each on 8 vCPUs (Intel Xeon).", "r²SCAN+rVV10 force constants by finite differences in VASP, 5 runs (159 to 188 atoms): 6,776 to 12,484 s each on 32 vCPUs (AMD EPYC, Intel Xeon).", "r²SCAN+rVV10 force constants by finite differences in VASP, 2 runs (15 to 29 atoms): 2,222 to 10,553 s each on 8 vCPUs (Intel Xeon)."]}